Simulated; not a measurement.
{"film": "amorphous In–Ga–Zn oxide (In:Ga:Zn = 4:2:3)", "defect": "one added O", "series": "Added O atoms in amorphous In–Ga–Zn oxide (In:Ga:Zn = 4:2:3), from site to site", "method": "Plane-wave PAW DFT in our DFT code, at the one k-point (¼, ¼, ¼) and at the film's own fixed lattice. r²SCAN found the structures, with the middle of a smooth cutoff at 330 eV in the searches and then at 540 eV. HSE06, DD-PBE0 and HISS are single points at those structures, at 510 eV. DD-PBE0 has 1/ε∞ = 0.267 of exact exchange, by the film's calculated ε∞, and HISS is a double range-separated hybrid. An even number of electrons was relaxed without spin, and then tested for a lower magnetic state in r²SCAN, but in the hybrids only at a peroxide's saddles with a narrow gap. \"HSE06, relaxed\" is no single point, but has each structure converged again in HSE06. At each charge DFT relaxed starting structures about the site. Where a first round of those gave a form of the wanted sort, with an even number of electrons, a learned potential proposed more. The lowest form of that sort was taken, which needn't be the lowest in the cell. Where hops were searched, it then settled, step by step, into any lower minimum that it reaches with its charge kept, either over less than 0.2 eV or, if that minimum is no hop away, by a way no higher than its lowest hop. The film wasn't annealed about it. At −2 the added O is an oxide ion like the rest, and is taken to be the one that is left over when all O are matched to the perfect film's sites by the least movement. At 0 two O are bonded, as a peroxide. The first starts lay within about 3.5 Å of the chosen O, and were followed wherever they relaxed to. The charge −1, which has one hole within 4.2 Å of the added O, was searched from their forms. A single hole counts as trapped if two atoms have at least 0.45 of its spin in r²SCAN, by Hirshfeld's moments. r²SCAN tends to spread a hole, and to distort the film too little about it. It may find none where a hybrid would, and the hybrids' single points may bind one too weakly. That, or a missed form, would make the correlation energy U too low. So a hole was also relaxed in HSE06 directly, with the metals pushed back from one O near the defect, and the spin set there. It began from r²SCAN's lowest minimum, or from the form with no hole, and r²SCAN's starts may include its result. In \"HSE06, relaxed\", levels and comparisons between sites take the lower of the two forms, unless that hole went over 4.2 Å away. Where it's over 0.1 eV the lower, those comparisons leave out the other methods' values that involve this charge, as a film's means always do. They leave out those values in every method where HSE06's hole didn't stay at the defect, and r²SCAN's lies over 0.2 eV above one that spread or went elsewhere. A formation energy has the Fermi level at the same method's conduction edge, counts O from ½O₂ at rest, and has Kumagai and Oba's correction for a charge's images. A level (q/q′) is the Fermi level at which those charges' lowest forms tie. Unless they say otherwise, levels are counted from the same method's conduction edge in the perfect cell, with its atoms at rest, so a positive one is in the band. The valence edge is that cell's highest filled level, and a level under it means that the holes would rather be in the band. Two charges' forms may lie at different places, and what is calculated from both then includes the energy of that move. The edges are from a 2×2×2 mesh through Γ. Electrons that spread over more than a quarter of the atoms are the band's, and give no value. Atoms' charges and spins, lengths and harmonic wavenumbers are r²SCAN's, the last with all but the defect's own atoms held. A free energy adds the ideal gases, those atoms' modes and an O₂'s spin states, less the chosen O's three modes for each O of the film that those atoms include or replace, and no other change in the film's vibrations or edges. To see whether the glass itself had relaxed, each of r²SCAN's forms was undone and relaxed, which can miss a gain. A form one hop away wasn't, and may include one. It's the end of a hop that was recorded, and others may end lower. In, Ga and Zn count as bonded to O, F or N within 2.65, 2.35 and 2.5 Å, and to Cl within 0.35 more. Two anions are bonded within 2.1 Å, or 2.3 with Cl. A metal's count of O leaves out an added O₂. Its bond to O is broken or made if it passes that length by 0.15 Å on both sides. Coordinates are in Å from the middle of the defect's anions, or from the O that has most of a lone hole, as are a form's distances to the chosen site and to other forms. The film's change leaves out any atom that is added or taken out, with its bonds.", "film's_making": "The film is modelled by 6 cubic, periodic and stoichiometric cells of 168 atoms, with no surface and no hydrogen of their own. A learned potential cooled each from a melt, at 10 K/ps from 1,900 to 700 K, at no pressure. 2 more of this film's cells were dropped for beginning to crystallise. r²SCAN relaxed the cells to zero pressure, though a cube keeps a shear stress of about 1 GPa, and aged them: it put a vacancy (neutral, and +2) or a proton at each O, or a hydride beside each metal atom, relaxed, undid that and relaxed again, and kept any form that was over 0.04 eV lower with no O–O or metal–metal bond. A wider search can still find lower ones. A sputtered or ALD film isn't made so, and its structure may differ.", "known_errors": "At 30 sites of ten such defects in three compositions, r²SCAN's search was repeated with up to twice the starts and other random shakes. Of their 55 forms, 51 kept their energy within 0.05 eV. The other four differed by 0.3 to 0.5 eV (20 to 35% of r²SCAN's mean gap), two each way, so a search can miss a lower form. In cells four times as large, relaxed again in r²SCAN at the lower cutoff and with no new search, 55 formation energies moved by 0.13 eV, and 39 levels by 0.12 (root mean squares; both about 9% of that gap). Those of charged added O, of two holes and of two trapped electrons moved by up to 0.5. At the same structures, 16 r²SCAN levels differed in VASP by 0.04 eV, and 47 formation energies by 0.08 (root mean squares; 3 and 6% of that gap). From each method's conduction edge, 27 two-electron levels of added O, and of N, F or Cl in an O's place, lay on average 0.60 eV higher in r²SCAN than in the RPA with G₀W₀'s edge, and 0.42 higher in HSE06 (20 and 14% of G₀W₀'s gap). DD-PBE0's and HISS's differed from the RPA's by 2 and 4% of it (root mean squares).", "lab_check": "No energy or level of this defect in an amorphous film was compared with a measurement, so those and their trends with composition are unchecked. We found no sound measured energy of a peroxide of In, Ga or Zn. In crystals, the enthalpies of making Li₂O₂, SrO₂ and BaO₂ from their metals' oxides and O₂ were compared with measured ones, at 298 K and with r²SCAN's harmonic modes. HSE06's were too high by 0.29 eV for each added O (a root mean square; 49% of their size), which misses our bar of 0.2 eV, DD-PBE0's by 49%, HISS's by 41% and r²SCAN's by 27%. HSE06's changes between metals were off by 17% of the measured changes, within our bar of 50%. HSE06's gap of amorphous InGaZnO₄ is 21% under measured ones, and DD-PBE0's and HISS's are 8 to 9% over.", "cell": {"atoms": "In32 Ga16 Zn24 O96", "side_Å": 12.93, "film's_density_g/cm³": 6.04}, "site": "cell 2, site 107, an O that was chosen at random, apart from its cell's others", "cell's_gap_eV": {"r²SCAN": 1.25, "HSE06": 2.36, "DD-PBE0": 3.23, "HISS": 3.31, "HSE06, relaxed": 2.39}, "calculated_static_permittivity_in_the_correction": 13.1, "charges": [{"charge": "0", "starting_structures": "48", "it_is": "a peroxide ion", "bonds": ["O–O at 1.498 Å"], "its_anions": [{"atom": "O", "its_metals_(and_how_many_O_each_has)": "Ga at 1.96 Å (5 O), In at 2.19 Å (6 O)", "Bader_charge_e": -0.76}, {"atom": "O", "its_metals_(and_how_many_O_each_has)": "In at 2.09 Å (4 O), Zn at 2.19 Å (5 O), In at 2.64 Å (6 O)", "Bader_charge_e": -0.69}], "from_the_chosen_site_Å": 2.86, "film's_change": {"furthest_move": "O by 0.53 Å", "move_over_0.5_Å": "1 O", "bonds_broken": "1 In–O", "bonds_made": "1 Ga–O"}, "its_own_atoms'_wavenumbers_cm⁻¹": [840, 549, 511, 317, 241, 217], "to_add_for_a_free_energy_eV": {"against": "0.2 bar of O₂"}}, {"charge": "−1", "starting_structures": "17, of which 13 spread the hole over many atoms and 1 shared their charge with a band, or had no bond to hold it", "its_anions": [{"atom": "O", "its_metals_(and_how_many_O_each_has)": "Zn at 2.01 Å (5 O), In at 2.15 Å (6 O), In at 2.35 Å (6 O), In at 2.59 Å (6 O)", "Bader_charge_e": -1.03, "spin": 0.46}], "atoms_with_at_least_0.1_of_the_hole's_spin": [{"atom": "O", "its_metals_(and_how_many_O_each_has)": "Zn at 2.01 Å (5 O), In at 2.15 Å (6 O), In at 2.35 Å (6 O), In at 2.59 Å (6 O)", "Bader_charge_e": -1.03, "spin": 0.46, "is_the_defect's_own_atom": true}, {"atom": "O", "its_metals_(and_how_many_O_each_has)": "In at 2.17 Å (6 O), In at 2.20 Å (6 O), In at 2.26 Å (5 O), In at 2.50 Å (6 O)", "Bader_charge_e": -1.1, "spin": 0.34, "from_the_first_Å": 2.33, "is_the_defect's_own_atom": false}], "from_the_chosen_site_Å": 2.64, "film's_change": {"furthest_move": "Zn by 1.31 Å", "move_over_0.5_Å": "3 Zn, 3 Ga and 8 O", "bonds_broken": "1 In–O, 3 Ga–O and 5 Zn–O", "bonds_made": "1 In–O, 2 Ga–O and 5 Zn–O"}, "of_which_the_images'_correction_in_r²SCAN_eV": 0.07, "the_hole_as_it_relaxed_in_HSE06_directly,_with_that_method's_lengths_and_spins": {"its_anions": [{"atom": "O", "its_metals_(and_how_many_O_each_has)": "Zn at 1.99 Å (5 O), In at 2.20 Å (6 O), In at 2.31 Å (6 O), In at 2.55 Å (6 O)", "spin": 0.49}], "atoms_with_at_least_0.1_of_the_hole's_spin": [{"atom": "O", "its_metals_(and_how_many_O_each_has)": "Zn at 1.99 Å (5 O), In at 2.20 Å (6 O), In at 2.31 Å (6 O), In at 2.55 Å (6 O)", "spin": 0.49, "is_the_defect's_own_atom": true}, {"atom": "O", "its_metals_(and_how_many_O_each_has)": "In at 2.20 Å (6 O), In at 2.20 Å (6 O), In at 2.33 Å (5 O), In at 2.47 Å (6 O)", "spin": 0.4, "from_the_first_Å": 2.24, "is_the_defect's_own_atom": false}], "from_the_chosen_site_Å": 2.75, "from_the_other_charges'_forms_Å": {"0": 2.5, "−2": 0.3}, "film's_change": {"furthest_move": "Ga by 1.46 Å", "move_over_0.5_Å": "2 Ga, 4 Zn, 6 O and 1 In", "bonds_broken": "1 In–O, 3 Ga–O and 4 Zn–O", "bonds_made": "1 In–O, 3 Ga–O and 4 Zn–O"}}}, {"charge": "−2", "starting_structures": "39", "it_is": "an oxide ion", "its_anions": [{"atom": "O", "its_metals_(and_how_many_O_each_has)": "Zn at 1.98 Å (5 O), In at 2.15 Å (6 O), In at 2.26 Å (6 O), In at 2.32 Å (6 O)", "Bader_charge_e": -1.29}], "from_the_chosen_site_Å": 2.54, "film's_change": {"furthest_move": "Zn by 1.38 Å", "move_over_0.5_Å": "3 Zn, 3 Ga and 9 O", "bonds_broken": "1 In–O, 3 Ga–O and 5 Zn–O", "bonds_made": "2 In–O, 2 Ga–O and 5 Zn–O"}, "its_own_atoms'_wavenumbers_cm⁻¹": [536, 402, 339], "of_which_the_images'_correction_in_r²SCAN_eV": 0.35, "to_add_for_a_free_energy_eV": {"against": "0.2 bar of O₂"}}], "between_the_charges'_forms_in_r²SCAN_Å": {"0 and −1": 2.4, "0 and −2": 2.4, "−1 and −2": 0.2}, "levels_from_the_conduction_edge_eV": {"(0/−2)": {"HSE06, relaxed": -1.12}, "(−1/−2)": {"HSE06, relaxed": -1.12}}, "correlation_energy_U,_the_second_electron's_level_less_the_first's_eV": {"HSE06, relaxed": -0.01}, "stablest_of_these_charges_at_the_conduction_edge,_before_any_hop": {"r²SCAN": "−2", "HSE06": "−2", "DD-PBE0": "−2", "HISS": "−2", "HSE06, relaxed": "−2"}, "those_methods_agree_on_it": true, "notes": ["At charge −2, this is the form into which it settled while its hops were searched, 0.16 eV under the first search's lowest in r²SCAN.", "At charge −1, relaxing in HSE06 led to another structure, with a move of 0.7 Å, so that has no value.", "At charge −1, the film doesn't go back once the defect is undone, but in r²SCAN stays 0.25 eV over where it began.", "At charge −2, the film doesn't go back once the defect is undone, but in r²SCAN stays 0.25 eV over where it began.", "At charge −1, r²SCAN's search also reached a form that is 0.16 eV lower, but isn't counted, as it spreads its hole over many atoms."], "note_on_the_runs": "A run of rough relaxations has up to four, with the time of all and the steps of the longest.", "run_times": ["rough r²SCAN relaxations of a search, in our DFT code, 50 runs (168 to 169 atoms): 221 to 1,887 s each on 4 vCPUs (AMD EPYC, Intel Xeon).", "relaxations with a learned potential, and not DFT, 2 runs (169 atoms): 7 to 9 s each on one shared H100.", "r²SCAN relaxation and single point, in our DFT code, 10 runs (168 to 169 atoms): 190 to 750 s each on 8 vCPUs (AMD EPYC, Intel Xeon).", "single points in HSE06, DD-PBE0, HISS, with the search for lower states, in our DFT code, 5 runs (169 atoms): 41 to 118 s each on one H100.", "HSE06 relaxation and single point, in our DFT code, 7 runs (169 atoms): 23 to 82 s each on one H100.", "r²SCAN force constants by finite differences, in our DFT code, 4 runs (168 to 169 atoms): 168 to 858 s each on 8 vCPUs (AMD EPYC, Intel Xeon).", "the molecule O₂ in each method, in our DFT code (2 atoms): 291 s on 8 vCPUs (AMD EPYC).", "rough r²SCAN relaxations of a search, in our DFT code (168 atoms): 41 s on 8 vCPUs (AMD EPYC).", "single points in HSE06, DD-PBE0, HISS, with the search for lower states, in our DFT code (168 atoms): 38 s on one H200.", "HSE06 relaxation and single point, in our DFT code (168 atoms): 31 s on one H200.", "single points in r²SCAN, HSE06, DD-PBE0, HISS, with the search for lower states, in our DFT code (168 atoms): 125 s on one H200.", "single points in HSE06, with the search for lower states, in our DFT code (168 atoms): 36 s on one H200."]}